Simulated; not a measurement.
{"formula": "CaZr2F10", "space_group": "C2/c", "property": "point defect", "of": {"defect": "F vacancy", "site": ["F", "4e", 0, 0.3245, 0.25]}, "method": {"name": "r²SCAN supercell at one k-point, searched from several starting structures in PBEsol, corrected for its size, and set against HSE06's band edges", "program": "VASP 6.6.1, with our DFT code for the band edges and the permittivity, and pydefect 0.10.1 for the correction", "known_error": "Seven anion vacancies' levels were 0.6 eV from measured ones on average; formation energies were 0.5 eV off for Schottky and Frenkel pairs, nearly all in halides, and a like calculation of neutral oxygen vacancies was 0.8 eV off."}, "notes": ["The remaining notes are on the crystal's structure and ground state.", "The gap of a halide in r²SCAN is typically 25 to 35% too narrow, by our tests."], "caution": "Some of these results are doubtful; see the notes after them.", "values": {"host_band_gap_eV": 8.19, "stable_charges": [1, 0, -1], "transition_levels": [{"charges": "+1/0", "above_valence_band_eV": 6.75, "below_conduction_band_eV": 1.44}, {"charges": "0/-1", "above_valence_band_eV": 7.94, "below_conduction_band_eV": 0.25}], "formation_energy_with_fermi_level_at_valence_band_top_eV": {"+1": -5.25, "0": 1.51, "-1": 9.45}, "formation_energy_with_fermi_level_in_mid_gap_eV": -1.15, "growth_for_these_energies": {"favours_the_defect": "most", "chemical_potentials_from_elements_at_0_K_eV": {"F": -5.06}, "in_equilibrium_with": ["the phases into which the crystal would decompose, in its place", "elemental Zr", "solid ZrF₄ from the Materials Project"]}, "opposite_growth": {"chemical_potentials_from_elements_at_0_K_eV": {"F": -1.09}, "in_equilibrium_with": ["the phases into which the crystal would decompose, in its place", "F₂ gas at 1000 K and 1 bar"], "adds_to_formation_energy_eV": 3.97}, "unpaired_electrons": {"+1": 0, "0": 1, "-1": 0}, "capture_of_a_carrier": {"charge_before": 0, "captures": "hole", "zero_phonon_line_eV": 6.75, "relaxation_energy_eV": 1.71, "mean_phonon_energy_meV": 47, "huang_rhys_factor": 36.3, "classical_barrier_to_nonradiative_capture_eV": 3.71, "emission_peak_if_radiative_eV": 5.04, "emission_width_at_300_K_eV": 0.79}}, "structure": {"cell": {"a": 5.582, "b": 15.822, "c": 8.809, "beta": 106.37}, "sites": [["Ca", "4e", 0, 0.0709, 0.25], ["Zr", "8f", 0.1821, 0.3508, 0.0742], ["F", "4e", 0, 0.3245, 0.25], ["F", "4e", 0, 0.8101, 0.25], ["F", "8f", 0.1206, 0.2167, 0.0673], ["F", "8f", 0.1529, 0.3654, 0.5786], ["F", "8f", 0.1883, 0.0656, 0.0546], ["F", "8f", 0.2389, 0.4551, 0.2064]], "relaxed_in": "r²SCAN", "starting_structure": "a guess, made by putting other elements into another crystal's structure, and relaxing or resizing it with learned potentials"}, "ground_state": {"method": "r²SCAN", "program": "our DFT code", "energy_above_hull_meV_per_atom": 36, "magnetic_order": "none"}, "notes_on_the_results": {"notes": ["Charges from +1 to −1 were calculated, in a supercell of 78 atoms whose images lie 11.5 Å apart. There, at one mean-value k-point, away from Γ, VASP relaxed eight defect structures with PBEsol, and then, with r²SCAN, the best at each charge that the defect held. A relaxation stops, often at its first step in the second functional, once it is predicted to gain under 4 meV more in the first or 8 meV in the second, and that gain is counted. One that runs out of steps may have up to 50 meV left. The size correction (after Kumagai and Oba) uses a static permittivity taken as 7.8 to 9.6 by axis. In our DFT code's perturbation theory with r²SCAN a polar vibration is too near zero in frequency to fix the permittivity, and that vibration is taken as real and very soft. Of the six sites that F has, only three were calculated.", "Aligned by the mean electrostatic potential, HSE06's valence-band top lies 1.05 eV below r²SCAN's, and its conduction-band bottom 0.50 eV above r²SCAN's, whose gap is 6.64 eV with the supercell's settings. Unless it is said below, a deep level stays put while those edges move, so its depth changes by that edge's shift.", "At a charge of +1, its 2 nearest Zr (at first 2.12 Å away) move about 0.2 Å outwards, and its 4 nearest F (at first 2.55 Å away) move about 0.15 Å inwards. At a charge of 0, with one unpaired electron and 85% of the atoms' spin on two Zr, its 2 nearest Zr (at first 2.12 Å away) move about 0.05 Å inwards, and its 4 nearest F (at first 2.55 Å away) move about 0.05 Å inwards. At a charge of −1, its 2 nearest Zr (at first 2.12 Å away) move about 0.25 Å inwards, and its 4 nearest F (at first 2.55 Å away) move by under 0.05 Å on average.", "These energies put the crystal 36 meV per atom above its competing phases of other formulas, so it is taken as level with them, which narrows the chemical potentials' range or fixes them.", "At a charge of 0 the defect can capture a hole from the valence-band top, which frees 6.75 eV. The atoms then move, by 5.4 amu^½ Å in mass-weighted distance, and give 1.71 eV to phonons, so the emission peaks at 5.04 eV. Of that relaxation, 0.60 eV is the correction for the cell's size, mostly for the ions' polarisation beyond it. The motion and its forces are only those within the cell. By the forces that set off that motion, the phonons' mean energy is 47 meV, and so the Huang–Rhys factor is 36. That makes the band 0.67 eV wide at half its height in the cold, and 0.79 eV at 300 K. The two states' parabolas cross 3.7 eV up, which is the classical barrier to capture without light. Any error in HSE06's gap passes into these energies. Stiff modes rule the phonons' mean energy, so the Huang–Rhys factor is a lower bound. In our tests in GaN, this method's emission peaks were 0.15 to 0.9 eV too low.", "It didn't settle on every site, so a lower one may have been missed.", "F₂ is taken as no richer than at 1000 K and 1 bar, and all else is at 0 K. With the Fermi level less than 5.25 eV above the valence-band top its energy is below zero, so it would form until it had pushed the Fermi level back.", "The level (0/−1) lies inside r²SCAN's own conduction band, and would leave the gap if it moved with that edge to HSE06's. HSE06 often makes so wide a gap too narrow, by a few tenths of an eV or, in the widest, by over 2 eV, so levels may lie further from one edge or both than is given, and one just inside the true gap may be missed. The edges' error also passes into the formation energies of charged states, and of those with a shallow or localised carrier."]}, "run_times": {"this_property": ["Our DFT code, r²SCAN single point (26 atoms, 24 k-points): 12 s on 4 vCPUs (AMD EPYC).", "Our DFT code, HSE06 single point with band energies (26 atoms, 20 k-points, bands at 1 k-point): 99 s on 16 vCPUs (AMD EPYC).", "Our DFT code, r²SCAN single point with band energies (26 atoms, 60 k-points, bands at 4 k-points): 10 s on 16 vCPUs (AMD EPYC).", "Our DFT code, r²SCAN DFPT Γ-point phonons, permittivity and Born charges with their ground state (26 atoms, 24 k-points, further k-points of its own for the field's response): 54 s on 16 vCPUs (AMD EPYC).", "pydefect, finite-size charge corrections, 9 runs: 2 s each on 4 vCPUs, summing to 18 s.", "Its runs, timed or not, include those on the perfect crystal, and any on an element, but not those behind its hull of competing phases."]}}